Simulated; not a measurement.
{"formula": "V3O7", "space_group": "I4/mmm", "property": "Bader charges", "method": {"name": "r²SCAN+U (U = 1 eV on V), with Bader's analysis of the density", "program": "our DFT code", "known_error": "In our tests on over 100 crystals, our DFT code's and VASP's mean charges of an element differed by 0.01 e in the median, and by about 0.3 e at most, in perchlorates, where our DFT code's match a calculation with all the electrons."}, "notes": ["Sites are numbered by element in the order of the structure's list, and are given only where an element's atoms differ by 0.05 e or more.", "A Bader charge is not an oxidation state: in a salt it's usually smaller, and in an alloy it also counts how the atoms share the space.", "Our own script averages the atoms' charges, and gives any maximum of the density on a bond between two like atoms of a non-metal or metalloid to those atoms.", "Electrons between the atoms, as in an electride, count as an atom's unless the density has a maximum there.", "The remaining notes are on the crystal's structure and ground state.", "r²SCAN+U can choose the wrong magnetic order, or give one to a crystal that really has none.", "A U can give moments to a compound with one d electron that really has none, as it does the metal SrVO₃, and VO₂, whose ions really pair."], "caution": "The crystal's structure or ground state is in some doubt; see the notes after the results.", "structure": {"cell": {"a": 13.966, "c": 3.577}, "sites": [["V", "2a", 0, 0, 0], ["V", "8h", 0.1829, 0.1829, 0], ["V", "8i", 0.3636, 0, 0], ["O", "2b", 0, 0, 0.5], ["O", "8h", 0.0999, 0.0999, 0], ["O", "8h", 0.2938, 0.2938, 0], ["O", "8j", 0.0939, 0.5, 0], ["O", "16l", 0.093, 0.291, 0]], "relaxed_in": "r²SCAN+U (U = 1 eV on V)", "starting_structure": "a calculated one from the Materials Project"}, "values": {"mean_charges_e": {"V": 2.32, "O": -0.99}, "charges_of_unlike_sites_e": {"V1": 2.27, "V2": 2.32, "V3": 2.32, "O1": -0.96, "O2": -0.9, "O3": -1.07, "O4": -1.18, "O5": -0.92}, "mean_basin_volumes_Å3": {"V": 6.7, "O": 13.4}}, "ground_state": {"method": "r²SCAN+U", "program": "our DFT code", "energy_above_hull_meV_per_atom": 9, "magnetic_order": "ferromagnetic", "kind_of_order_is_decided_in_this_method": false}, "notes_on_the_results": {"notes": ["The remaining notes are on the crystal's structure and ground state.", "Another structure of this formula, one from the Materials Project in space group C2/c, lies 8 meV per atom below the crystal.", "The magnetic order is undecided, since the lowest states are too close to rank with confidence.", "The gap depends on the order: in r²SCAN+U and on the same k-points, another state, with opposed spins and no net moment, has a gap of 0.62 eV.", "The ground state's Fermi level lies about 1.1 eV above a gap of about 0.6 eV, with 3 electrons between them for every 30 atoms.", "The crystal comes out as a metal with its U, which suits insulators: a U favours moments, and an order of charges or orbitals that would open a gap can be missed."]}, "run_times": {"this_property": ["Our DFT code, r²SCAN+U single point with Bader charges (30 atoms, 320 k-points, spin-polarised): 1.8 min on 16 vCPUs (AMD EPYC)."]}}